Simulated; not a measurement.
{"formula": "Li3RhO4", "space_group": "C2/m", "property": "Bader charges", "method": {"name": "r²SCAN, with Bader's analysis of the density", "program": "our DFT code", "known_error": "In our tests on over 100 crystals, our DFT code's and VASP's mean charges of an element differed by 0.01 e in the median, and by about 0.3 e at most, in perchlorates, where our DFT code's match a calculation with all the electrons."}, "notes": ["A Bader charge is not an oxidation state: in a salt it's usually smaller, and in an alloy it also counts how the atoms share the space.", "Our own script averages the atoms' charges, and gives any maximum of the density on a bond between two like atoms of a non-metal or metalloid to those atoms.", "The remaining notes are on the crystal's structure and ground state.", "r²SCAN can choose the wrong magnetic order, or give one to a crystal that really has none."], "caution": "The crystal's structure or ground state is in some doubt; see the notes after the results.", "values": {"mean_charges_e": {"Li": 0.9, "Rh": 1.77, "O": -1.12}, "mean_basin_volumes_Å3": {"Li": 2.9, "Rh": 10.1, "O": 12.9}}, "structure": {"cell": {"a": 9.658, "b": 2.994, "c": 4.97, "beta": 102.58}, "sites": [["Li", "2a", 0, 0, 0], ["Li", "4i", 0.2521, 0, 0.7645], ["Rh", "2d", 0, 0.5, 0.5], ["O", "4i", 0.1145, 0, 0.3883], ["O", "4i", 0.3807, 0, 0.1458]], "relaxed_in": "r²SCAN", "starting_structure": "a calculated one from the Open Quantum Materials Database"}, "ground_state": {"method": "r²SCAN", "program": "our DFT code", "energy_above_hull_meV_per_atom": 0, "magnetic_order": "antiferromagnetic"}, "notes_on_the_results": {"notes": ["The remaining notes are on the crystal's structure and ground state.", "Without a U, the gap in r²SCAN of a compound with moments on an open d shell can be several times too narrow.", "The ground state leaves out spin–orbit coupling, which is strong on Rh, and can change or remove the moments, and with them the order and any gap."]}, "run_times": {"this_property": ["Our DFT code, r²SCAN single point with Bader charges (16 atoms, 324 k-points, spin-polarised): 13 s on 16 vCPUs (AMD EPYC)."]}}